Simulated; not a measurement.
{"material": "amorphous Sn₄₅Al₃₅Zn₂₀ oxide", "family": "amorphous oxide semiconductors", "design": {"base": "Sn", "second": "Al", "second_percent": 35, "third": "Zn", "third_percent": 20, "fourth": null, "fourth_percent": 0}, "nominal_atomic_percent": {"Al": 13.33, "O": 61.9, "Sn": 17.14, "Zn": 7.62}, "method": "The learned potential PET-MAD-S 1.6 cooled 6 melts of about 99 atoms (starting temperature 3300 to 3800 K) at 73 to 84 K/ps, with its pressure corrected to DFT's, to 45% of their starting temperature, and then to 300 K in a few ps. r²SCAN+rVV10 then relaxed each glass's atoms and volume at 0 K. Springs kept the hot anions from pairing. So fast a quench leaves more disorder than a real glass has, and the composition may really crystallise or unmix. VASP then calculated the cells in r²SCAN+rVV10 at one k-point, without spin. A cell counts as relaxed if no force is over 0.15 eV/Å. A learned potential proposes how the ions follow a strain or a field, and directions in which it slides are pinned. That can leave one cell's modulus a fifth too high. The moduli are Voigt's averages, an upper bound. Neighbours are counted within 1.32 times the cation's usual distance to its three nearest anions, and their means are over the cations. The mean bond length averages each kind of bond's median. The formation energy is from the elements' crystals and molecules, whose runs had their own cutoff and k-meshes, with no correction. The electrons' responses are plain r²SCAN's. The spectrum is of independent electrons on a finer mesh, with the empty bands raised by HSE06's shift. Tauc's line is fitted where α is 30,000 to 200,000 per cm, and no gap is given where it ends well below the cells' lowest transitions. The index is at 633 nm, from ε∞ in a finite field, with that spectrum's dispersion.", "check_against_measurements": {"summary": "Against measurements on dense films and bulk glasses of oxides and oxynitrides, this method's mean error, and its root-mean-square error in a change, were: density 1% low and 5% (45 cases); Young's modulus 18% low and 21% (29 cases); index 1% high and 3% (34 cases); dielectric constant κ 3% low and 37% (76 cases); Tauc gap 13% low and 23% (31 cases, and 1 with no value). Over amorphous materials of all sorts, they were 1% high and 2% for 50 bond lengths, and 1% high and 13% for 53 coordination numbers. No formation energy or thermal conductivity was compared.", "properties": {"density": {"bar": "met", "least_change_taken_as_resolved": "12%"}, "Young's modulus": {"bar": "missed, with an error in a change of 21% (23% among films), against a bar of 11% and 64% for predicting no change", "least_change_taken_as_resolved": "26%"}, "refractive index": {"bar": "missed, with an error in a change of 4.1% among films, against a bar of 3.5% and 19% for predicting no change", "least_change_taken_as_resolved": "7%"}, "dielectric constant κ": {"bar": "missed, with an error in a change of 37% (45% among films), against a bar of 15% and 90% for predicting no change", "least_change_taken_as_resolved": "57%"}, "mean bond length": {"bar": "missed, with an error in a change of 2.7% among films, against a bar of 2% and 22% for predicting no change", "least_change_taken_as_resolved": "4%"}, "mean coordination number": {"bar": "missed, with an error in a change of 13% (15% among films), against a bar of 10% and 69% for predicting no change", "least_change_taken_as_resolved": "17%"}}}, "density_g_per_cm3": {"mean": 5.48, "standard_error": 0.039, "cells": 6}, "youngs_modulus_gpa": {"mean": 138.269, "standard_error": 3.346, "cells": 6}, "refractive_index": {"mean": 1.936, "standard_error": 0.007, "cells": 4}, "static_dielectric_constant": {"mean": 12.684, "standard_error": 0.57, "cells": 4}, "mean_coordination": {"mean": 5.172, "standard_error": 0.043, "cells": 6}, "mean_bond_length_angstrom": {"mean": 1.974, "standard_error": 0.004, "cells": 6}, "formation_energy_ev_per_atom": {"mean": -2.214, "standard_error": 0.013, "cells": 6}, "reuss_lower_bound_on_youngs_modulus_gpa": 126.232, "neighbours": {"Al": {"O": {"number": 4.738, "median_distance_angstrom": 1.821}}, "O": {"Al": {"number": 1.027, "median_distance_angstrom": 1.821}, "Sn": {"number": 1.602, "median_distance_angstrom": 2.063}, "Zn": {"number": 0.553, "median_distance_angstrom": 2.002}}, "Sn": {"O": {"number": 5.794, "median_distance_angstrom": 2.063}}, "Zn": {"O": {"number": 4.533, "median_distance_angstrom": 2.002}}}, "notes_on_the_results": {"remarks": ["HSE06's highest filled and lowest empty levels at Γ, which may be a defect's, lie 2.82, 2.91, 3.09, 2.88 eV apart in the cells. It puts the six levels on each side of the gap 1.20 eV further apart, on average, than r²SCAN does.", "No Tauc gap is given, since the fitted line ends below the cells' lowest transitions.", "The cells' own indices are 1.947, 1.915, 1.939, 1.944, and those cells' mean density is 5.477 g/cm³."]}, "run_times": ["melt and quench on the learned potential PET-MAD-S 1.6 (with VASP's single points, to correct its pressure), 6 runs (95 to 102 atoms): 2,345 to 5,993 s each on 16 vCPUs (AMD EPYC, Intel Xeon).", "r²SCAN+rVV10 relaxation in VASP, 6 runs (95 to 102 atoms): 569 to 2,147 s each on 16 vCPUs (AMD EPYC).", "r²SCAN response to a field in VASP, 4 runs (95 to 102 atoms): 1,137 to 2,718 s each on 16 vCPUs (AMD EPYC, Intel Xeon).", "r²SCAN+rVV10 force constants in VASP, 4 runs (95 to 102 atoms): 1,205 to 1,869 s each on 16 vCPUs (AMD EPYC).", "r²SCAN+rVV10 elastic constants in VASP, 6 runs (95 to 102 atoms): 1,687 to 3,046 s each on 16 vCPUs (AMD EPYC).", "HSE06 levels in VASP, 4 runs (95 to 102 atoms): 169 to 297 s each on 16 vCPUs (AMD EPYC, Intel Xeon).", "r²SCAN optical spectrum in VASP, 4 runs (95 to 102 atoms): 1,223 to 1,544 s each on 16 vCPUs (AMD EPYC, Intel Xeon)."]}